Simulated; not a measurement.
{"fragment": "CH", "formula": "CH", "covered_by": "O*, 4 in the cell, or 3.7 a nm²", "face": "Ir(211)", "about": "Part of a network of reactions for the thermal atomic layer deposition of Ir on itself. The slab was cut from the crystal at rev-vdW-DF2's lattice (a = 3.859 Å), and is 8.5 Å thick, with its lowest 50% of atoms held. It has (111) terraces three atoms wide, between (100) steps. In rev-vdW-DF2's tests of this slab with Cl, CO and an adatom, a finer k-mesh than the energies' moved an energy of adsorption by up to 0.008 eV (0.4%), a wider cell (where the site was the same) by 0.009 eV (0.5%), and more held layers by 0.02 eV (1.2%), where the percentages are of those energies' mean size.", "method": "Plane-wave PAW DFT in our DFT code. rev-vdW-DF2 made the structures and vibrations, from starts that learned potentials proposed, and r²SCAN+rVV10, optB88-vdW and RPBE are single points on those structures. optB88-vdW is close kin to rev-vdW-DF2, so their agreement shows little. RPBE has no dispersion, so it binds large fragments too weakly, to the slab and to each other. A star marks what is adsorbed. Energies are electronic, with no zero-point energy unless they say so. PET-MAD ran with D3 dispersion. The slab is Ir72, with its lowest 36 atoms held, in a cell of 1.09 nm² by 22.5 Å, with a dipole correction. Its k-mesh is 2×2 shifted for structures and 3×3 shifted for energies, which are extrapolated from a Gaussian smearing of 0.2 eV. Each energy had a search for lower electronic states. rev-vdW-DF2's also tested for a magnet, and the other methods have spin only where it found one. In a bond or a structure the slab's atoms are marked (s) and the layer's (l), and z is from the slab's highest atom under the layer alone. Atoms count as bonded within 1.22 times the sum of their covalent radii plus 0.1 Å, and hollows of different stacking aren't told apart. Wavenumbers are with the slab held still, so by the reduced mass the stretch of a bond to one of its atoms is too low, by up to about half where that atom is much the lighter. The layer is held still too, so the stretch of a heavy atom's bond to one of its light atoms can be several times too low. The layer's copies are spectators, and whatever the equation names is added to them. Every structure has that same count, which stay whole on the slab but are arranged anew, and its energy is taken against the layer alone, as its own search arranged it, which needn't be the lowest way. What is added can squeeze the spectators into the rest of a small cell, which can cost more than on a wide face at this coverage. Only a metal atom that is added, bare or in a complex, may bond to spectators, and not if one of its ligands is their like. Any other bond to one counts as another species, and so as another step. Whether such a layer would form, or last at a process's temperature, isn't tested here.", "the_layer_alone_in_rev-vdW-DF2": {"copies_by_their_bonds": {"O to 2 Ir": 4}}, "known_errors": ["Against 9 binding energies of H, O and small molecules on Ru, Rh and Ir, derived from measurements, the mean absolute error was 0.33 eV (29% of the mean size) in rev-vdW-DF2, 0.49 (43%) in r²SCAN+rVV10, 0.33 (29%) in optB88-vdW and 0.29 (25%) in RPBE. In rev-vdW-DF2, all of them were too strong. RPBE's error is mostly that of NH₃ and two alkanes, which it binds too weakly or not at all. In rev-vdW-DF2, 7 differences between them of over 0.2 eV (0.61 on average) were 25% off, and 100% had the right sign. So rev-vdW-DF2 missed our pass mark (0.2 eV and 25%, with differences under 50% off and 85% right in sign). Trends between faces are barely tested. No measured case had a halogen, a precursor or a large ligand, or was on Mo or a compound.", "That check is of clean faces. Among spectators only two values were checked, water's binding among O on Ru and CO's barrier to burning among O on Rh (with 0.44 of a layer, against the measured 0.5), and the mean absolute error was 0.18 eV (20% of the mean size) in rev-vdW-DF2, 0.33 (37%) in r²SCAN+rVV10, 0.18 (21%) in optB88-vdW and 0.27 (30%) in RPBE. These are too few for a pass.", "A lower arrangement may exist. A fragment that is no step's reactant has seldom had such a start.", "Of 161 random states and tops on covered faces, a search twice as long from another seed found one lower by over 0.1 eV for 29 (18%), by 1.12 eV at most, and only a higher one for 25. It found one for 1 of the 2 that had none.", "In 14 random cases with no spin in the narrower cells, VASP's r²SCAN+rVV10 gave the saddles' heights over their two ends within 0.008 eV of this program's on average (1.0% of their mean size), and 0.04 eV at worst."], "search": "The learned potential PET-MAD relaxed 68 starts, and then 32 changes to the lowest. Some were set aside, as it bonded to a spectator (6 starts); a spectator rose out of contact with the slab (2 starts). Another learned potential relaxed the lowest again. DFT relaxed 4 of the proposed structures.", "reaction": "CH4(g) → CH* + 1.5 H2(g)", "its_energy_eV": {"covered": {"rev-vdW-DF2": 0.75, "r²SCAN+rVV10": 0.78, "optB88-vdW": 0.8, "RPBE": 1.19, "range": "0.44 eV, 50% of their mean size (0.05 eV without RPBE)", "signs": "agree"}, "clean": {"rev-vdW-DF2": 0.45, "r²SCAN+rVV10": 0.45, "optB88-vdW": 0.51, "RPBE": 0.81}}, "rise_from_the_clean_face_eV": {"rev-vdW-DF2": 0.3, "r²SCAN+rVV10": 0.33, "optB88-vdW": 0.29, "RPBE": 0.38, "range": "0.09 eV, 28% of their mean size (0.04 eV without RPBE)", "signs": "agree"}, "in_rev-vdW-DF2": {"bonded": "C to 3 Ir", "bonded_on_the_clean_face": "C to 3 Ir", "bonds_to_the_slab_Å": {"C1–Ir(s)": [2.01, 2.02, 2.03]}, "own_bonds_Å": {"C1–H2": 1.1}, "bader_charge_e": -0.27, "bader_charges_e": {"C1": -0.4, "H2": 0.13}, "work_function_eV": {"the_layer_alone": 6.24, "with_it": 6.1}, "wavenumbers_cm-1": "429 436 634 750 799 3015", "to_the_nearest_spectators_Å": ["C1–O(l) 3.60", "C1–O(l) 3.73", "C1–O(l) 4.03"], "structure_Å": "C1 0.00 0.00 0.17; H2 -0.20 -0.24 1.22; Ir(s) -0.75 -0.92 -1.47; Ir(s) -0.42 1.70 -0.80; Ir(s) 1.78 -0.01 -0.78; O(l) -0.82 -3.34 1.24; O(l) -3.12 -1.63 1.43; O(l) 1.24 3.71 1.18"}, "run_times": ["a search for a fragment's layers with the learned potential PET-MAD (94 atoms): 4,144 s on 16 vCPUs (AMD EPYC).", "anneals by molecular dynamics, and relaxations with a learned potential, and not DFT (76 atoms): 67 s on one shared H100.", "relaxations with a learned potential, and not DFT, 2 runs (76 to 78 atoms): 1 s each on one shared H100.", "rev-vdW-DF2 relaxation of a slab in our DFT code, 9 runs (76 to 78 atoms): 75 to 268 s each on 16 vCPUs (AMD EPYC, Intel Xeon).", "rev-vdW-DF2 single point on a slab in our DFT code, with a search for lower electronic states, 4 runs (76 to 78 atoms): 27 to 864 s each on 16 vCPUs (AMD EPYC, Intel Xeon).", "a search for a fragment's poses with the learned potential PET-MAD (74 atoms): 84 s on 16 vCPUs (AMD EPYC).", "a search for a fragment's poses among spectators with the learned potential PET-MAD (78 atoms): 317 s on 16 vCPUs (Intel Xeon).", "r²SCAN+rVV10 single point on a slab in our DFT code, with a search for lower electronic states, 2 runs (76 to 78 atoms): 212 to 257 s each on 16 vCPUs (AMD EPYC).", "optB88-vdW single point on a slab in our DFT code, with a search for lower electronic states, 2 runs (76 to 78 atoms): 72 to 105 s each on 16 vCPUs (AMD EPYC, Intel Xeon).", "RPBE single point on a slab in our DFT code, with a search for lower electronic states, 2 runs (76 to 78 atoms): 65 to 96 s each on 16 vCPUs (AMD EPYC, Intel Xeon).", "rev-vdW-DF2 force constants of an adsorbate by finite differences in our DFT code (78 atoms): 349 s on 16 vCPUs (Intel Xeon)."]}